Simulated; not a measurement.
{"formula": "Ag2TeO5", "space_group": "Cc", "property": "electric field gradients and quadrupole couplings", "method": {"name": "r²SCAN", "program": "dft", "known_error": "In our tests on 74 crystals, 83 quadrupole couplings of various elements lay typically 10% from the measured ones, and within 25% four times in five, though small ones can be far off."}, "notes": ["The gradients are for atoms at rest. Vzz is the tensor's principal value of largest size. A coupling is the size of eQVzz/h, for the isotope's tabulated quadrupole moment Q (Stone, IAEA, INDC(NDS)-0833, 2021). A site's number counts its element's sites in the structure's order.", "Spin–orbit coupling is left out, which can move the gradients at and beside Te. In our tests it moved some heavy elements' by next to nothing, and Bi's in Bi₂Se₃ by over half."], "caution": "Some of these results are doubtful; see the notes after them.", "values": {"sites": {"Ag1": {"Vzz_1e21_V_per_m2": 6.06, "asymmetry": 0.91}, "Ag2": {"Vzz_1e21_V_per_m2": -4.71, "asymmetry": 0.92}, "Te": {"Vzz_1e21_V_per_m2": 10.9, "asymmetry": 0.17}, "O1": {"Vzz_1e21_V_per_m2": -13.3, "asymmetry": 0.4, "Vzz_axis": "at 88° to its shortest bond (to Te)", "isotope": "17O", "quadrupole_coupling_size_MHz": 8.22, "highest_NQR_line_MHz": 2.4}, "O2": {"Vzz_1e21_V_per_m2": -13.0, "asymmetry": 0.96, "Vzz_axis": "at 86° to its shortest bond (to Te)", "isotope": "17O", "quadrupole_coupling_size_MHz": 8.04, "highest_NQR_line_MHz": 2.14}, "O3": {"Vzz_1e21_V_per_m2": -14.4, "asymmetry": 0.25, "Vzz_axis": "at 89° to its shortest bond (to Te)", "isotope": "17O", "quadrupole_coupling_size_MHz": 8.89, "highest_NQR_line_MHz": 2.63}, "O4": {"Vzz_1e21_V_per_m2": 13.9, "asymmetry": 0.61, "Vzz_axis": "along c", "isotope": "17O", "quadrupole_coupling_size_MHz": 8.62, "highest_NQR_line_MHz": 2.43}, "O5": {"Vzz_1e21_V_per_m2": 12.5, "asymmetry": 0.51, "Vzz_axis": "at 16° to its shortest bond (to Te)", "isotope": "17O", "quadrupole_coupling_size_MHz": 7.72, "highest_NQR_line_MHz": 2.21}}}, "structure": {"cell": {"a": 11.803, "b": 5.994, "c": 7.275, "beta": 122.44}, "sites": [["Ag", "4a", 0, 0.0515, 0], ["Ag", "4a", 0.18, 0.4307, 0.4738], ["Te", "4a", 0.3613, 0.003, 0.3505], ["O", "4a", 0.0461, 0.3801, 0.0425], ["O", "4a", 0.1825, 0.0998, 0.6638], ["O", "4a", 0.3148, 0.3118, 0.3666], ["O", "4a", 0.3647, 0.1193, 0.0995], ["O", "4a", 0.4353, 0.2642, 0.8248]], "relaxed_in": "r²SCAN", "starting_structure": "a calculated one from the Alexandria database"}, "ground_state": {"method": "r²SCAN", "program": "dft", "energy_above_hull_meV_per_atom": 41, "magnetic_order": "none"}, "notes_on_the_results": {"notes": ["By Löwdin's projections, O1's p orbital along the axis of Vzz holds 1.88 electrons, and the two across it 1.55 each on average; O3's p orbital along the axis of Vzz holds 1.88 electrons, and the two across it 1.55 each on average; O4's p orbital along the axis of Vzz holds 1.45 electrons, and the two across it 1.82 each on average. These counts move charge from anions to cations, so they compare only between sites with like neighbours, and to about 0.03 electron. In our tests such counts followed large changes of a gradient, but not always those of about 10%.", "Where the asymmetry is near 1, Vzz's sign and axis say little.", "The remaining notes are on the crystal's structure and ground state.", "At its size, the gap in r²SCAN is typically 20 to 40% too narrow, by our tests, and can be under half the real one."]}, "run_times": {"this_property": ["r²SCAN single point with electric field gradients (16 atoms, 192 k-points): 12 s on 16 vCPUs (AMD EPYC).", "r²SCAN single point (16 atoms, 192 k-points): 21 s on 16 vCPUs (AMD EPYC).", "Together these used 8.8 vCPU-minutes."]}}